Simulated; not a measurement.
{"formula": "CuInSiS4", "space_group": "I-4", "property": "point defect", "of": {"defect": "N on S's site"}, "method": {"name": "r²SCAN supercell at one k-point, searched from several starting structures in PBEsol, corrected for its size, and set against HSE06's band edges", "program": "VASP 6.6.1, with our DFT code for the band edges and the permittivity, and pydefect 0.10.1 for the correction", "known_error": "Twenty-four acceptors' levels were 0.26 eV from measured ones on average, and mostly too deep; formation energies were 0.5 eV off for Schottky and Frenkel pairs, nearly all in halides, and a like calculation of neutral oxygen vacancies was 0.8 eV off."}, "notes": ["Charges from +1 to −1 were calculated, in a supercell of 56 atoms whose images lie 11.2 Å apart. There, at one mean-value k-point, away from Γ, VASP relaxed ten defect structures with PBEsol, and then, with r²SCAN, the best at each charge that the defect held. A relaxation stops, often at its first step in the second functional, once it is predicted to gain under 4 meV more in the first or 8 meV in the second, and that gain is counted. One that runs out of steps may have up to 50 meV left. The size correction (after Kumagai and Oba) uses a static permittivity of 8.7 to 9.6 by axis.", "N₂ is taken as no richer than at 1000 K and 1 bar, and all else is at 0 K.", "The remaining notes are on the crystal's structure and ground state.", "r²SCAN puts Cu's and Ag's filled d levels too high, so such a compound's gap is typically 0.6 to 1.1 eV too narrow, and can close."], "caution": "Some of these results are doubtful; see the notes after them.", "values": {"host_band_gap_eV": 2.72, "stable_charges": [0, -1], "transition_levels": [{"charges": "0/-1", "above_valence_band_eV": 1.13, "below_conduction_band_eV": 1.59}], "formation_energy_with_fermi_level_at_valence_band_top_eV": {"0": 2.59, "-1": 3.72}, "formation_energy_with_fermi_level_in_mid_gap_eV": 2.36, "growth_for_these_energies": {"favours_the_defect": "most", "chemical_potentials_from_elements_at_0_K_eV": {"N": -1.03, "S": -0.35}, "in_equilibrium_with": ["N₂ gas at 1000 K and 1 bar", "solid CuInS₂ from the Materials Project", "solid Si₃N₄ from the Materials Project"]}, "unpaired_electrons": {"0": 1, "-1": 0}, "capture_of_a_carrier": {"charge_before": 0, "captures": "electron", "zero_phonon_line_eV": 1.59, "relaxation_energy_eV": 0.25, "mean_phonon_energy_meV": 60, "huang_rhys_factor": 4.2, "classical_barrier_to_nonradiative_capture_eV": 1.75, "emission_peak_if_radiative_eV": 1.33, "emission_width_at_300_K_eV": 0.32}}, "structure": {"cell": {"a": 5.597, "c": 9.74}, "sites": [["Cu", "2a", 0, 0, 0], ["In", "2b", 0, 0, 0.5], ["Si", "2c", 0, 0.5, 0.25], ["S", "8g", 0.2167, 0.2547, 0.1375]], "relaxed_in": "r²SCAN", "starting_structure": "a calculated one, made by putting other elements into a structure from the Materials Project or the Crystallography Open Database and relaxing it with the learned potential PET-OMat"}, "ground_state": {"method": "r²SCAN", "program": "our DFT code", "energy_above_hull_meV_per_atom": 0, "magnetic_order": "none"}, "notes_on_the_results": {"notes": ["Aligned by the mean electrostatic potential, HSE06's valence-band top lies 0.70 eV below r²SCAN's, and its conduction-band bottom 0.15 eV above r²SCAN's, whose gap is 1.87 eV with the supercell's settings. Unless it is said below, a deep level stays put while those edges move, so its depth changes by that edge's shift.", "At a charge of −1, it has 1 Si at 1.67 Å, 1 Cu at 1.95 Å and 1 In at 2.08 Å, where S had 1 Si at 2.13 Å, 1 Cu at 2.30 Å and 1 In at 2.49 Å, and lies 0.4 Å off the site. At a charge of 0, with one unpaired electron and 67% of the atoms' spin on one Cu and one N, it has 1 Si at 1.71 Å, 1 Cu at 1.91 Å and 1 In at 2.13 Å, where S had 1 Si at 2.13 Å, 1 Cu at 2.30 Å and 1 In at 2.49 Å, and lies 0.5 Å off the site.", "At a charge of 0 the defect can capture an electron from the conduction-band bottom, which frees 1.59 eV. The atoms then move, by 1.6 amu^½ Å in mass-weighted distance, and give 0.25 eV to phonons, so the emission peaks at 1.33 eV. Of that relaxation, 0.08 eV is the correction for the cell's size, mostly for the ions' polarisation beyond it. The motion and its forces are only those within the cell. By the forces that set off that motion, the phonons' mean energy is 60 meV, and so the Huang–Rhys factor is 4.2. That makes the band 0.29 eV wide at half its height in the cold, and 0.32 eV at 300 K. The two states' parabolas cross 1.8 eV up, which is the classical barrier to capture without light. Any error in HSE06's gap passes into these energies. Stiff modes rule the phonons' mean energy, so the Huang–Rhys factor is a lower bound. In our tests in GaN, this method's emission peaks were 0.15 to 0.9 eV too low.", "With the Fermi level at the valence-band top, the formation energy is 4.04 eV at a charge of +1. By these runs that charge is never stable, and in a larger cell the defect may not keep it.", "Only the nearest neighbours are listed, so longer bonds may be left out. HSE06 often makes so wide a gap too narrow, by a few tenths of an eV or, in the widest, by over 2 eV, so levels may lie further from one edge or both than is given, and one just inside the true gap may be missed. The edges' error also passes into the formation energies of charged states, and of those with a shallow or localised carrier."]}, "run_times": {"this_property": ["Our DFT code, r²SCAN single point (7 atoms, 4×4×4 k-mesh): 5 s on 4 vCPUs (Intel Xeon 6975P-C).", "Our DFT code, HSE06 single point with band energies (7 atoms, 4×4×4 k-mesh, bands at 1 k-point): 21 s on 16 vCPUs (AMD EPYC).", "Our DFT code, r²SCAN single point with band energies (7 atoms, 128 k-points, bands at 4 k-points): 6 s on 4 vCPUs (Intel Xeon 6975P-C).", "Our DFT code, r²SCAN DFPT Γ-point phonons, permittivity and Born charges with their ground state (7 atoms, 5×5×5 k-mesh, further k-points of its own for the field's response): 25 s on 16 vCPUs (AMD EPYC).", "pydefect, finite-size charge corrections, 16 runs: 2 s each on 4 vCPUs (Intel Xeon), summing to 32 s.", "Its runs, timed or not, include those on the perfect crystal, and any on an element, but not those behind its hull of competing phases."]}}